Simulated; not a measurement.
{"formula": "SrZnF5", "space_group": "C2/c", "property": "magnetic ground state among collinear orders", "method": {"name": "r²SCAN", "program": "dft", "known_error": "On insulators without a U in our tests, it told rightly whether a magnet has a net moment or is an antiferromagnet in 124 of 135, missed measured ordered moments by 0.4 μB on average, and gave an order to 9 of 22 that really have none. Its competing phases and elements may have used one too. Put on one zero, their energies agreed within 0.13 meV per atom in nine of ten, but about one magnetic run in fifty ended in another state."}, "notes": ["The moments are spins alone, and a site's is that within a sphere whose radius is about 0.4 of its atom's shortest bond.", "A label such as F1 counts that element's sites, in the structure's order."], "caution": "Some of these results are doubtful; see the notes after them.", "structure": {"cell": {"a": 9.33, "b": 6.565, "c": 8.013, "beta": 115.43}, "sites": [["Sr", "4e", 0, 0.4487, 0.25], ["Zn", "4a", 0, 0, 0], ["F", "4e", 0, 0.069, 0.25], ["F", "8f", 0.008, 0.291, 0.9721], ["F", "8f", 0.2166, 0.013, 0.6098]], "relaxed_in": "r²SCAN", "starting_structure": "a calculated one from the Alexandria database"}, "values": {"magnetic_order": "antiferromagnetic", "kind_of_order_is_decided_in_this_method": true, "net_moment_μB_per_formula_unit": 0.0, "site_moments_μB": {"Zn": [0.31, -0.31], "F1": [0.07, -0.07], "F2": [0.1, -0.1], "F3": [0.18, -0.18]}, "list_of_orders": [{"order": "the ground state's order (spins opposed in none of the Zn–Zn pairs at 4.01 Å and half at 5.71 Å)", "energy_meV_per_magnetic_atom": -3.1}, {"order": "parallel spins", "energy_meV_per_magnetic_atom": 0}, {"order": "spins opposed in none of the Zn–Zn pairs at 4.01 Å and all at 5.71 Å", "energy_meV_per_magnetic_atom": 0.2}, {"order": "spins opposed in half of the Zn–Zn pairs at 4.01 Å and half at 5.71 Å", "energy_meV_per_magnetic_atom": 4.0}, {"order": "spins opposed in all of the Zn–Zn pairs at 4.01 Å and half at 5.71 Å", "energy_meV_per_magnetic_atom": 6.4}]}, "ground_state": {"method": "r²SCAN", "program": "dft", "energy_above_hull_meV_per_atom": 59}, "notes_on_the_results": {"notes": ["By their coarse meshes of k-points, the list's energies can be several meV off.", "Spins are parallel out to 4.01 Å, and opposed in half of the Zn–Zn pairs at 5.70 Å and in all at 6.56 Å. The spins form alternating (110) layers, 5.2 Å apart. The pairs that F bridges at over 140° are Zn–F–Zn at 4.01 Å (155°), all parallel.", "This is the lowest state found from nine collinear starts. The list's distances and energies, per Zn, are from rougher runs with fewer k-points, on the structure relaxed from parallel spins. With the two compared states relaxed and with the full k-points, this state lies 3.5 meV per Zn below parallel spins. The list leaves out further states, from +4.7 up.", "In r²SCAN, a gap as narrow as this crystal's is often half the real one, or less."]}}